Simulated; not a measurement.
{"formula": "Ni4GeSb", "space_group": "Cmcm", "property": "electric field gradients and quadrupole couplings", "method": {"name": "r²SCAN", "program": "our DFT code", "known_error": "In our tests on 74 crystals, 83 quadrupole couplings of various elements lay typically 10% from the measured ones, and within 25% four times in five, though small ones can be far off."}, "notes": ["The gradients are for atoms at rest. Vzz is the tensor's principal value of largest size. A coupling is the size of eQVzz/h, for the isotope's tabulated quadrupole moment Q (Stone, IAEA, INDC(NDS)-0833, 2021). A site's number counts its element's sites in the structure's order.", "Spin–orbit coupling is left out, which can move the gradients at and beside Sb. In our tests it moved some heavy elements' by next to nothing, and Bi's in Bi₂Se₃ by over half."], "caution": "Some of these results are doubtful; see the notes after them.", "values": {"sites": {"Ni1": {"Vzz_1e21_V_per_m2": -4.38, "asymmetry": 0.25, "isotope": "61Ni", "quadrupole_coupling_size_MHz": 17.2, "highest_NQR_line_MHz": 8.67}, "Ni2": {"Vzz_1e21_V_per_m2": -6.09, "asymmetry": 0.08, "isotope": "61Ni", "quadrupole_coupling_size_MHz": 23.9, "highest_NQR_line_MHz": 12.0}, "Ni3": {"Vzz_1e21_V_per_m2": -2.29, "asymmetry": 0.57, "isotope": "61Ni", "quadrupole_coupling_size_MHz": 8.95, "highest_NQR_line_MHz": 4.71}, "Ge": {"Vzz_1e21_V_per_m2": -10.1, "asymmetry": 0.49, "isotope": "73Ge", "quadrupole_coupling_size_MHz": 47.7, "highest_NQR_line_MHz": 7.79}, "Sb": {"Vzz_1e21_V_per_m2": 5.2, "asymmetry": 0.06, "Vzz_axis": "along b (towards a neighbouring Ni)", "isotope": "121Sb", "quadrupole_coupling_size_MHz": 68.3, "highest_NQR_line_MHz": 20.5}}}, "structure": {"cell": {"a": 3.693, "b": 16.599, "c": 5.108}, "sites": [["Ni", "4a", 0, 0, 0], ["Ni", "4c", 0, 0.4226, 0.25], ["Ni", "8f", 0, 0.1581, 0.5108], ["Ge", "4c", 0, 0.2753, 0.25], ["Sb", "4c", 0, 0.5823, 0.25]], "relaxed_in": "r²SCAN", "starting_structure": "a calculated one from the Alexandria database"}, "ground_state": {"method": "r²SCAN", "program": "our DFT code", "energy_above_hull_meV_per_atom": 87, "magnetic_order": "none"}, "notes_on_the_results": {"notes": ["By Löwdin's projections, Sb's p orbital along the axis of Vzz holds 1.15 electrons, and the two across it 1.20 each on average. These counts move charge from anions to cations, so they compare only between sites with like neighbours, and to about 0.03 electron. In our tests an imbalance of under 0.2 electron followed the gradient poorly.", "The gradient at Ni1, Ni2 and Ni3 is less sure than the known error says. In our repeats of gradients over 0.3 × 10²¹ V/m² that passed our other checks, our DFT code's and VASP's sizes differed by over a quarter at 17 of 48 sites of Ni and 12 of 44 of Ir, against 4% of all others.", "At Ni1, Ni2, Ni3 and Ge, a coarser mesh of k-points may change the gradient by up to a quarter, or by 0.04 × 10²¹ V/m² where it is small."]}, "run_times": {"this_property": ["Our DFT code, r²SCAN single point with electric field gradients (12 atoms, 1,280 k-points): 33 s on 16 vCPUs (Intel Xeon).", "Our DFT code, r²SCAN single point with electric field gradients (12 atoms, 560 k-points): 73 s on 4 vCPUs (Intel Xeon).", "Our DFT code, r²SCAN single point (12 atoms, 560 k-points): 2.1 min on 4 vCPUs (Intel Xeon).", "Together these used 22 vCPU-minutes."]}}